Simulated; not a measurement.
{"formula": "YAl3(BO3)4", "space_group": "R32", "property": "point defect", "of": {"defect": "interstitial H"}, "method": {"name": "r²SCAN supercell at one k-point, searched from several starting structures in PBEsol, corrected for its size, and set against HSE06's band edges", "program": "VASP 6.6.1, with our DFT code for the band edges and the permittivity, and pydefect 0.10.1 for the correction", "known_error": "Hydrogen's levels were 0.07 eV from measured ones on average in eight semiconductors, though in wide gaps it came out deep where a shallow state is also seen; formation energies were 0.5 eV off for Schottky and Frenkel pairs, nearly all in halides, and a like calculation of neutral oxygen vacancies was 0.8 eV off."}, "notes": ["Charges from +1 to −1 were calculated, in a supercell of 120 atoms whose images lie 11.0 Å apart. There, at one mean-value k-point, away from Γ, VASP relaxed ten defect structures with PBEsol, and then, with r²SCAN, the best at each charge that the defect held. A relaxation stops, often at its first step in the second functional, once it is predicted to gain under 4 meV more in the first or 8 meV in the second, and that gain is counted. One that runs out of steps may have up to 50 meV left. The size correction (after Kumagai and Oba) uses a static permittivity of 9.8 to 10.9 by axis.", "Only its likeliest places were calculated, so a lower one may have been missed. Only the nearest neighbours are listed, so longer bonds may be left out. HSE06 often makes so wide a gap too narrow, by a few tenths of an eV or, in the widest, by over 2 eV, so levels may lie further from one edge or both than is given, and one just inside the true gap may be missed. The edges' error also passes into the formation energies of charged states, and of those with a shallow or localised carrier.", "The remaining notes are on the crystal's structure and ground state.", "The gap in r²SCAN is typically 20 to 30% too narrow, by our tests."], "values": {"host_band_gap_eV": 7.37, "stable_charges": [1, -1], "transition_levels": [{"charges": "+1/-1", "above_valence_band_eV": 4.14, "below_conduction_band_eV": 3.23}], "formation_energy_with_fermi_level_at_valence_band_top_eV": {"+1": -1.88, "-1": 6.39}, "formation_energy_with_fermi_level_in_mid_gap_eV": 1.8, "growth_for_these_energies": {"favours_the_defect": "most", "chemical_potentials_from_elements_at_0_K_eV": {"H": -0.71}, "in_equilibrium_with": ["H₂ gas at 1000 K and 1 bar"]}}, "structure": {"cell": {"a": 9.286, "c": 7.225}, "sites": [["Y", "3a", 0, 0, 0], ["Al", "9d", 0.4442, 0, 0], ["B", "3b", 0, 0, 0.5], ["B", "9e", 0.557, 0, 0.5], ["O", "9e", 0.1488, 0, 0.5], ["O", "9e", 0.4087, 0, 0.5], ["O", "18f", 0.0331, 0.816, 0.1881]], "relaxed_in": "r²SCAN", "starting_structure": "a calculated one from the Materials Project"}, "ground_state": {"method": "r²SCAN", "program": "our DFT code", "energy_above_hull_meV_per_atom": 0, "magnetic_order": "none"}, "notes_on_the_results": {"notes": ["Aligned by the mean electrostatic potential, HSE06's valence-band top lies 0.94 eV below r²SCAN's, and its conduction-band bottom 0.32 eV above r²SCAN's, whose gap is 6.11 eV with the supercell's settings. Unless it is said below, a deep level stays put while those edges move, so its depth changes by that edge's shift.", "The level (+1/−1) takes more than one electron at once (negative U), and there the charge 0 lies 1.42 eV higher.", "At a charge of +1, it has 1 O at 1.01 Å. At a charge of −1, it has 1 B at 1.21 Å and 1 Y at 1.95 Å.", "With the Fermi level at the valence-band top, the formation energy is 3.67 eV at a charge of 0. By these runs that charge is never stable.", "H₂ is taken as no richer than at 1000 K and 1 bar, and all else is at 0 K. Steam and hydrogen's other gaseous compounds are counted only as solids at 0 K, so in a crystal that hydrogen reduces easily the true formation energy is higher. With the Fermi level less than 1.88 eV above the valence-band top, or less than 0.98 eV below the conduction-band bottom, its energy is below zero, so it would form until it had pushed the Fermi level back."]}, "run_times": {"this_property": ["Our DFT code, r²SCAN single point (20 atoms, 4×4×4 k-mesh): 9 s on 4 vCPUs (AMD EPYC).", "Our DFT code, HSE06 single point with band energies (20 atoms, 28 k-points, bands at 4 k-points): 42 s on 16 vCPUs (AMD EPYC).", "Our DFT code, r²SCAN single point with band energies (20 atoms, 100 k-points, bands at 4 k-points): 10 s on 4 vCPUs (AMD EPYC).", "Our DFT code, r²SCAN DFPT Γ-point phonons, permittivity and Born charges with their ground state (20 atoms, 4×4×4 k-mesh, further k-points of its own for the field's response): 20 s on 16 vCPUs (AMD EPYC).", "pydefect, finite-size charge corrections, 10 runs: 2 to 3 s each on 4 vCPUs (Intel Xeon), summing to 22 s.", "Its runs, timed or not, include those on the perfect crystal, and any on an element, but not those behind its hull of competing phases."]}}